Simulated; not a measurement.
{"material": "α-In₂Se₃-type In₂S₃ (fourfold side up) on α-In₂Se₃-type In₂S₃ (fourfold side down), antiparallel, under a vertical pressure of 4 GPa", "series": ["α-In₂Se₃-type In₂S₃ (fourfold side up) on α-In₂Se₃-type In₂S₃ (fourfold side down), antiparallel: the vertical pressure changes"], "method": "Plane-wave PAW DFT in VASP, with static nuclei and a dipole correction, for a free-standing stack. It's relaxed in r²SCAN+rVV10 at 380 eV and 12×12 k-points, and again in each of rev-vdW-DF2, optB86b-vdW and LDA, on that method's own lattice. The lattice is the lone layer's. HSE06-D3(BJ) gives single points on the r²SCAN+rVV10 structures, at 350 eV and 6×6 k-points. Levels are generalised Kohn–Sham ones, on the mesh and the lines of symmetry, or for HSE06 on its mesh and at the main method's edges and valleys. Spin–orbit coupling is left out unless it's named, and starts with spin were tried in r²SCAN+rVV10. Each layer's type of structure is assumed, and it may never have been made in that form. The whole upper layer is shifted along the cell's long diagonal, and at each shift only its mean place in the plane is held. Each stacking keeps its symmetry, which in the hollows is threefold. Barriers and stresses are read from a Fourier series through those energies and slopes. The pressure is a constant force on the outermost atoms, whose work the energies include. Real bilayers switch by moving their walls, so the barrier gives no coercive field. The FFT grids are set by hand, so that compared runs share them, and VASP warns wherever one is under its accurate size.", "definitions": "In the eclipsed stacking the facing anions lie over each other, and the hollow ones are a third and two thirds of the cell's long diagonal from it. A stacking's letters are its planes' sites from the bottom, with capitals for the anions and a space between layers. Two layers are parallel if the sites run the same way from the first plane of each to its second. The binding energy is against the layers alone on the same lattice, per area of one interface, and a spacing is between the facing planes of atoms. The potential's step is the electrostatic potential in the vacuum above less that below, and so is positive where the dipole points up. An electron's vacuum level is that much higher below than above. The polarisation is the dipole per area, which is ε₀ times the step. The moved electrons are those that cross the middle of a gap as the layers are put together.", "known_errors": ["Against measurements, r²SCAN+rVV10's mean absolute error, as a share of their mean, is 16% for the steps of BN's and four dichalcogenides' parallel stacks of 2 to 6 layers (chiefly Wang et al., arXiv:2108.07659, and Cao et al., arXiv:2407.20303; 14 values, mostly too low; 18% in changes between like cases, with 13 of 16 the right way; mark met); 2.8% for a BN bilayer's steps up to 1.7 GPa (arXiv:2609.30491; 5 values, mostly too high; 13% in changes between like cases, with 10 of 10 the right way; mark met); 6% for the splittings at K between the layers of WSe₂ (2 values; 36% in changes between like cases, with 1 of 1 the right way; mark met); 7% for bilayers' shear modes (10 values, mostly too low; 29% in changes between like cases, with 4 of 4 the right way; mark met); 6% for their breathing modes (7 values, mostly too low; 48% in changes between like cases, with 5 of 5 the right way; mark met); 51% for a shear wall's width in WS₂ (Weston et al., arXiv:1911.12664, who don't define it; 1 value, too high; mark missed); 0.3% for hexagonal layers' lattice constants, against their bulk crystals' (11 values, mostly too high; 2.2% in changes between like cases, with 53 of 53 the right way; mark met); 1.6% for the distances between layers' middles, against their bulk crystals' (13 values, mostly too high; 3.4% in changes between like cases, with 67 of 67 the right way; mark met). The marks are our own, and were set beforehand.", "Barriers and binding energies weren't checked against measurements. In an early sample of these bilayers, the bridge's energy differs from the RPA's by 6% (40 cases, and 30% at worst) in r²SCAN+rVV10, and by 77% (40 cases, mostly above, and 124% at worst) in HSE06-D3(BJ). Neither the RPA nor HSE06-D3(BJ) has its own spacings, on which that energy depends steeply.", "The LDA has no long-range dispersion. Its binding energies in an early sample of bilayers differ from r²SCAN+rVV10's by 34% (144 cases, mostly below, and 50% at worst).", "In an early sample, Quantum ESPRESSO differs from VASP by 7% (47 cases, mostly below, and at worst −9.9 against +1.9 mV) in the step, and 11% (56 cases, mostly below, and 18% at worst) in the bridge's energy. Each such percentage is the sum of the differences' sizes over the sum of the values'. A later case can differ by more than the sample's worst.", "A Janus layer's own step differs between the codes through Quantum ESPRESSO's potentials, which were made for PBE. In one MoSSe layer its step is 11% under VASP's with PseudoDojo's and 5% over with SG15's, while harder potentials move VASP's by under 2%.", "Band edges and gaps weren't checked against measurements. These methods' gaps, HSE06's included, are usually under a free layer's quasiparticle gap.", "Sliding needn't be the easiest way out of a hollow, since a layer of this type can also change into its β form. "], "doubts": ["Some of these results are doubtful; see the notes after them."], "layers_from_the_bottom": [{"layer": "α-In₂Se₃-type In₂S₃ (fourfold side down)", "structure": "of α-In₂Se₃'s type", "r²SCAN+rVV10": {"own_lattice_constant_A": 3.868, "strain_percent": 0.0, "size_of_its_own_step_V": 1.64}}, {"layer": "α-In₂Se₃-type In₂S₃ (fourfold side up)", "structure": "of α-In₂Se₃'s type", "r²SCAN+rVV10": {"own_lattice_constant_A": 3.868, "strain_percent": 0.0, "size_of_its_own_step_V": 1.64}}], "symmetry": "The two hollow stackings are each other's mirror images, with the same energy and opposite dipoles. So only the first is listed, and the bridge and the eclipsed stacking have no vertical dipole.", "lattice_constant_A": {"r²SCAN+rVV10": 3.868, "LDA": 3.824}, "stackings": {"first hollow": {"sites": "AbBcA BaCcB", "spacing_A": {"r²SCAN+rVV10": 2.559, "LDA": 2.386}, "potential's_step_mV": {"r²SCAN+rVV10": 5.9, "LDA": 38.1, "HSE06-D3(BJ)": -7.1}, "upward_force_left_on_the_upper_layer_eV_per_A_per_cell": {"HSE06-D3(BJ)": -0.132}, "electrons_moved_up_1e12_per_cm2": {"r²SCAN+rVV10": [-1.03]}, "rise_of_the_mean_potential_at_the_atoms_between_the_layers_mV": {"r²SCAN+rVV10": 4.7, "LDA": 36.8, "HSE06": -9.1}, "shear_mode_of_rigid_layers_per_cm": {"r²SCAN+rVV10": 25.9, "LDA": 27.2}, "breathing_mode_of_rigid_layers_per_cm": {"r²SCAN+rVV10": 44.4, "LDA": 46.2}, "gap_eV": {"r²SCAN+rVV10": 1.12, "LDA": 0.559, "HSE06": 1.589}, "valence_and_conduction_edges_against_the_vacuum_above_eV": {"r²SCAN+rVV10": [-5.297, -4.178], "LDA": [-5.114, -4.556], "HSE06": [-5.592, -4.003]}, "their_places": {"r²SCAN+rVV10": ["0.39 of the way from Γ to K, with 50% and 50% on the layers from the bottom", "Γ, with 52% and 48% on the layers from the bottom"], "HSE06": ["0.39 of the way from Γ to K, with 50% and 50% on the layers from the bottom", "Γ, with 54% and 46% on the layers from the bottom"]}}, "bridge": {"sites": "midway between the hollows", "energy_over_the_first_hollow_meV_per_cell": {"r²SCAN+rVV10": 63.11, "LDA": 65.17, "HSE06-D3(BJ)": 73.89}, "spacing_A": {"r²SCAN+rVV10": 2.676, "LDA": 2.499}, "upward_force_left_on_the_upper_layer_eV_per_A_per_cell": {"HSE06-D3(BJ)": -0.121}}, "eclipsed": {"sites": "AbBcA AcBbA", "energy_over_the_first_hollow_meV_per_cell": {"r²SCAN+rVV10": 334.66, "LDA": 341.51, "HSE06-D3(BJ)": 384.27}, "spacing_A": {"r²SCAN+rVV10": 3.286, "LDA": 3.175}, "upward_force_left_on_the_upper_layer_eV_per_A_per_cell": {"HSE06-D3(BJ)": -0.113}}}, "sliding_between_the_hollows": {"change_in_the_step_from_the_first_to_the_second_mV": {"r²SCAN+rVV10": -11.7, "LDA": -76.1, "HSE06-D3(BJ)": 14.3}, "half_the_change_in_polarisation_pC_per_m": {"r²SCAN+rVV10": 0.052, "LDA": 0.337, "HSE06-D3(BJ)": 0.063}, "methods_agree_on_that_change's_sign": "no"}, "r²SCAN+rVV10_along_the_long_diagonal": {"shift_from_the_eclipsed_stacking_A": [0.0, 2.233, 3.349], "energy_meV_per_cell": [334.66, 0.0, 63.11], "spacing_A": [3.286, 2.559, 2.676], "potential's_step_mV": [0.0, 5.9, 0.0]}, "r²SCAN+rVV10_structure_in_the_first_hollow": {"cell_A": [[3.3495, -1.9338, 0.0], [3.3495, 1.9338, 0.0], [0.0, 0.0, 30.0]], "fractional_positions": {"S": "0.0000 0.0000 0.2499; 0.3333 0.3333 0.3654; 0.0000 0.0000 0.4573; 0.3333 0.3333 0.5426; 0.6667 0.6667 0.6346; 0.3333 0.3333 0.7501", "In": "0.3333 0.3333 0.2867; 0.6667 0.6667 0.4183; 0.0000 0.0000 0.5818; 0.6667 0.6667 0.7133"}}, "notes_on_the_results": {"doubts": ["A layer's own planes slip into another stacking at these shifts from the eclipsed one, with these energies a cell over the first hollow: in r²SCAN+rVV10 at 1.1 Å (−147 meV) and 2.8 Å (−286 meV); in rev-vdW-DF2 at 1.1 Å (−157 meV), 2.8 Å (−311 meV) and 3.4 Å (−284 meV); in optB86b-vdW at 1.1 Å (−174 meV), 2.8 Å (−345 meV) and 3.4 Å (−318 meV); in LDA at 1.1 Å (−172 meV) and 2.8 Å (−348 meV). Holding its mean place shears it, which can set that off. Those points are left out below, and where one lies between the hollows no barrier, stress or wall is given. In the hollows the layers may keep their form only by symmetry."]}, "run_times": ["r²SCAN+rVV10 relaxation in VASP, 3 runs (5 atoms): 184 to 215 s each on 8 vCPUs (AMD EPYC).", "r²SCAN+rVV10 relaxation in VASP, 25 runs (5 to 10 atoms): 323 to 2,541 s each on 16 vCPUs (AMD EPYC, Intel Xeon).", "r²SCAN+rVV10 single point and bands in VASP (10 atoms): 528 s on 16 vCPUs (AMD EPYC).", "r²SCAN+rVV10 single points in VASP (10 atoms): 698 s on 16 vCPUs (Intel Xeon).", "rev-vdW-DF2 relaxation in VASP, 6 runs (5 to 10 atoms): 113 to 493 s each on 8 vCPUs (AMD EPYC, Intel Xeon).", "rev-vdW-DF2 relaxation in VASP, 8 runs (10 atoms): 853 to 2,139 s each on 16 vCPUs (AMD EPYC, Intel Xeon).", "rev-vdW-DF2 single point and bands in VASP (10 atoms): 136 s on 16 vCPUs (AMD EPYC).", "rev-vdW-DF2 single point and bands with spin–orbit coupling in VASP (10 atoms): 491 s on 32 vCPUs (Intel Xeon).", "rev-vdW-DF2 single points in VASP (10 atoms): 709 s on 8 vCPUs (AMD EPYC).", "optB86b-vdW relaxation in VASP, 6 runs (5 to 10 atoms): 209 to 542 s each on 8 vCPUs (AMD EPYC, Intel Xeon).", "optB86b-vdW relaxation in VASP, 7 runs (10 atoms): 795 to 1,938 s each on 16 vCPUs (AMD EPYC, Intel Xeon).", "optB86b-vdW single point and bands in VASP (10 atoms): 200 s on 16 vCPUs (AMD EPYC).", "optB86b-vdW single points in VASP (10 atoms): 554 s on 8 vCPUs (Intel Xeon).", "LDA relaxation in VASP, 6 runs (5 to 10 atoms): 53 to 559 s each on 8 vCPUs (AMD EPYC, Intel Xeon).", "LDA relaxation in VASP, 6 runs (10 atoms): 607 to 1,915 s each on 16 vCPUs (AMD EPYC).", "LDA single point and bands in VASP (10 atoms): 182 s on 16 vCPUs (Intel Xeon).", "LDA single points in VASP (10 atoms): 510 s on 8 vCPUs (AMD EPYC).", "HSE06-D3(BJ) single point in VASP, 3 runs (10 atoms): 1,385 to 2,863 s each on 32 vCPUs (AMD EPYC, Intel Xeon).", "r²SCAN+rVV10 single points with spin in VASP (10 atoms): 696 s on 16 vCPUs (Intel Xeon).", "r²SCAN+rVV10 single points of the layers, together and alone, in VASP (10 atoms): 308 s on 16 vCPUs (Intel Xeon)."]}